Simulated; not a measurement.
{"formula": "CdGa2I6", "space_group": "R3", "property": "relaxed structure and formation energy", "method": {"name": "r²SCAN+rVV10", "program": "our DFT code", "known_error": "On layered crystals in our tests, it missed measured formation enthalpies by 0.08 eV per atom and volumes by 1.9% on average. Its competing phases and elements may have used any of our builds. Put on one zero, their energies agreed within 0.13 meV per atom in nine of ten, but about one magnetic run in fifty ended in another state."}, "notes": ["A learned potential took the relaxation's first steps, and DFT finished it. No distortion of lower symmetry was looked for, except any that an order of spins or orbitals brings, so the crystal may be unstable against one.", "The values with spin–orbit coupling rest on a further run, with no atom moved. All the others leave it out. In our tests on six compounds, our DFT code and VASP differed by 0.01 eV per atom on average in the coupling's effect on the formation energy.", "The hull is built from a list of measured and predicted phases of these elements, in the same method. Most of those were relaxed by a learned potential and then loosely by DFT, which in a few left the potential's cell as it was.", "A label such as Ga1 counts that element's sites, in the structure's order.", "The formation energy is relative to hcp Cd, α-Ga and solid I₂.", "Our list of phases has no other structure of this formula, so none was compared.", "The gap of a halide in r²SCAN+rVV10 is typically 25 to 35% too narrow, by our tests."], "values": {"formation_energy_eV_per_atom": -0.576, "energy_above_hull_meV_per_atom": 0, "cohesive_energy_eV_per_atom": 2.37, "band_gap_eV": 2.06, "gap_is_direct": false, "least_direct_gap_eV": 2.58, "density_g_per_cm3": 4.96, "volume_Å3_per_atom": 37.68, "magnetic_order": "none", "formation_energy_with_spin_orbit_eV_per_atom": -0.563, "band_gap_with_spin_orbit_eV": 1.99, "least_direct_gap_with_spin_orbit_eV": 2.39, "dimensions_of_bonding": 2, "is_polar": true, "nearest_neighbours_Å": {"Ga–Ga": 2.36, "Ga–I": 2.6, "Cd–I": 3.05}, "neighbours": {"Cd": "6 I at 3.05 Å [CdI₆ octahedron, angles 82 to 98°]", "Ga1": "1 Ga at 2.36 Å and 3 I at 2.61 Å [GaI₃, with angles of 111°]", "Ga2": "1 Ga at 2.36 Å and 3 I at 2.60 Å [GaI₃, with angles of 111°]", "I1": "1 Ga at 2.61 Å and 1 Cd at 3.05 Å (Ga–I–Cd 100°)", "I2": "1 Ga at 2.60 Å and 1 Cd at 3.05 Å (Ga–I–Cd 100°)"}, "lowest_mixture_of_other_formulas": [{"formula": "GaI2", "space_group": "C2/m", "share_of_atoms": 0.667, "formation_energy_eV_per_atom": -0.499, "structure_is_by_analogy": true}, {"formula": "CdI2", "space_group": "P6_3mc", "share_of_atoms": 0.333, "formation_energy_eV_per_atom": -0.71, "structure_is_from": "the Materials Project"}], "energy_above_that_mixture_meV_per_atom": -7}, "structure": {"cell": {"a": 7.231, "c": 22.468}, "sites": [["Cd", "3a", 0, 0, 0], ["Ga", "3a", 0, 0, 0.2802], ["Ga", "3a", 0, 0, 0.3852], ["I", "9b", -0.0042, 0.6781, 0.9115], ["I", "9b", -0.0021, 0.3189, 0.0884]], "relaxed_in": "r²SCAN+rVV10", "before_relaxation": {"source": "a guess, made by putting other elements into another crystal's structure, and relaxing or resizing it with learned potentials", "space_group": "R3", "cell": {"a": 7.306, "c": 23.526}, "sites": [["Cd", "3a", 0, 0, 0], ["Ga", "3a", 0, 0, 0.2827], ["Ga", "3a", 0, 0, 0.3824], ["I", "9b", 0.0022, 0.6835, 0.9137], ["I", "9b", 0.0041, 0.3194, 0.0855]]}}, "notes_on_the_results": {"notes": ["Through its 6 I, Cd shares corners with 6 Ga. Through its 3 I, each Ga shares corners with 3 Cd.", "The strongest bonds, judged by their lengths, form layers, and the shortest contact between those is I–I at 4.22 Å.", "The GaI₂ in the mixture lies 15 meV per atom below a measured form, which is in space group R3c (COD 1537330).", "The relaxed crystal is itself among the listed phases, one built by analogy with a form of CaGa₂I₆.", "No moments survive from a start with parallel spins.", "The band gap is indirect, from the zone-boundary point k = (0, 0.5, 1) to Γ. The least direct gap lies at a point near k = (0.58, −0.31, 1.27). Here k is in the reciprocal axes of the conventional cell."]}, "run_times": {"relaxation_and_ground_state": ["The learned potential PET-MAD, first guess at the structure, which DFT may not use (9 atoms): 15 s on 4 vCPUs (AMD EPYC).", "Our DFT code, r²SCAN+rVV10 single point, 2 runs (9 atoms, 25 k-points): 12 s and 22 s (spin-polarised) on 4 vCPUs (Intel Xeon).", "Our DFT code, r²SCAN+rVV10 relaxation (9 atoms, 25 k-points, 7 steps): 24 s on 4 vCPUs (Intel Xeon).", "Our DFT code, r²SCAN+rVV10 relaxation (9 atoms, 100 k-points, 2 steps): 5 s on 16 vCPUs (AMD EPYC).", "Our DFT code, r²SCAN+rVV10 single point with band energies, 2 runs (9 atoms, 25 k-points): 8 s (bands at 55 k-points) and 16 s (bands at 51 k-points) on 16 vCPUs.", "Our DFT code, r²SCAN+rVV10 single point with band energies (9 atoms, 25 k-points, bands at 30 k-points): 31 s on 4 vCPUs (Intel Xeon).", "Our DFT code, r²SCAN+rVV10+SOC single point with band energies (9 atoms, 25 k-points, bands at 11 k-points): 7 s on 16 vCPUs (AMD EPYC).", "Together these used 17 vCPU-minutes."]}}